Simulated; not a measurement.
{"subject": "Diffusion of one Ti adatom on Cu(111)", "series": ["Adatoms on Cu(111), in which the adatom changes", "Ti adatoms on metals' close-packed faces, in which the substrate's metal changes"], "substrate": "The cell has Cu₆₄ and one adatom, in 10.07 × 10.07 Å at 60°, and is 21.7 Å high. It was cut from the fcc crystal (a = 3.561 Å in r²SCAN+rVV10), with close-packed rows along x, and its lowest 32 atoms are held. The clean slab was relaxed in each semilocal method, also from one random shake, which found nothing lower by over 0.02 eV. No other reconstruction was tried, whatever the real face does.", "method": {"r²SCAN+rVV10": "Plane-wave PAW in the DFT code, with a cutoff of 450 eV (the middle of a smooth one), 3 × 3 k-points centred on Γ, Gaussian smearing of 0.15 eV extrapolated to zero, and a dipole correction. Spin is collinear, with a free moment. Each site and saddle is converged to 0.03 eV/Å on DFT's own forces, and each saddle's DFT curvature along its path is negative or nearly zero, unless a doubt says otherwise. Forces had an SCF tolerance of 1e-6 eV an atom, which is looser than the default. Each energy had the default, and the program's search for lower electronic states.", "PBEsol": "Converged in the same way at its own lattice constant (+0.1%), with a cutoff of 420 eV. Its points began at r²SCAN+rVV10's, and it had no search of its own for other sites or paths.", "RPBE": "Converged in the same way at its own lattice constant (+3.2%), with a cutoff of 420 eV. Its points began at r²SCAN+rVV10's, and it had no search of its own for other sites or paths.", "search": "The learned potential PET-MAD-S v1.6.0 and then PET-OMat-S v1.0.0, corrected to this case's 17 r²SCAN+rVV10 points, proposed the structures. From 6 unlike places it found 2 sites and traced 2 paths between sites, and 6 exchanges with one surface atom, of which DFT followed the lowest if it came within about 0.6 eV of the hops. Every energy here is DFT's, but which sites a saddle joins, and the stability of each point in other directions, rest on that corrected potential. An exchange that DFT didn't follow can still end far below the adatom's lowest site.", "left_out": "The energies have no zero-point or thermal part, and no spin–orbit coupling. The cell is neutral, and the surface has no defects but those named."}, "known_errors": ["Against 87 measured barriers on flat faces, mostly of metals, r²SCAN+rVV10's median error is 26% (0.08 eV), more often too high than too low, which misses our mark of 20%. Between cases that share an adatom or a substrate and differ by over 0.1 eV, it has the right order in 169 of 186 pairs, with a mean error of 47% of the mean difference. The measurements have errors too, and those of different laboratories sometimes differ severalfold. On the 67 that all three have, the median errors are 25% in r²SCAN+rVV10, 26% in PBEsol and 19% in RPBE.", "Against 26 measured adsorption energies of metal atoms, nearly all on metals, r²SCAN+rVV10's median error is 26% (0.53 eV; always guessing the measured median gives 15%), and it binds too strongly in 21. That misses our mark of 10%.", "A harder search from other starts, begun on another potential, was made for 24 random cases of this sort. It changed none of 31 barriers by over 0.03 eV, and 2 more had a value in only one of the searches. Rearranged structures are only met by chance, and it met one over 0.1 eV below the usual search's lowest in 1 of those cases. In one its lowest site was 1.6 eV (20%) higher.", "In 15 random cases on flat metals, two more layers with a finer k-mesh and more vacuum changed barriers by a mean of 0.01 eV (2% of their mean size) and at most 0.03 eV, and adsorption energies by a mean of 0.04 eV (1% or less of their mean size) and at most 0.14 eV. In 1 case the larger cell gave no barrier. In one more the two cells' lowest sites were unlike structures, 2.8 eV apart.", "In 11 random cases on flat metals, a wider cell changed barriers by a mean of 0.01 eV (3% of their mean size) and at most 0.07 eV, and adsorption energies by a mean of 0.04 eV (1% of their mean size) and at most 0.11 eV. In one more the two cells' lowest sites were unlike structures, 1.1 eV apart."], "meanings": "An adsorption energy is from the clean slab and the free atom, and is negative where the atom binds. A barrier for hopping is the highest saddle on the lowest route that was found from the adatom's lowest site to a copy of it, less that site's energy. A structure counts as rearranged, and not as a site, if an atom of the slab has left its place, or if the adatom lies over 2 Å below where it would touch the slab from above (by covalent radii).", "energies_eV": {"barrier for hopping, in the easiest direction": {"r²SCAN+rVV10": 0.009, "PBEsol": 0.017, "RPBE": 0.007}, "adsorption energy": {"r²SCAN+rVV10": -3.407, "PBEsol": -3.847, "RPBE": -2.949}}, "agreement_between_methods": ["The barrier for hopping spans 0.010 eV among these 3 methods, or 91% of their mean size.", "The adsorption energy spans 0.898 eV among these 3 methods, or 26% of their mean size.", "They agree on the sign of each energy that more than one of them gives."], "rates_per_second": {"about": "At 25, 100, 250 and 400 °C, for crossing one copy of that saddle from the site that its barrier counts from, by transition-state theory with no tunnelling or recrossing. Every method takes r²SCAN+rVV10's prefactors, which treat the adatom alone, on a held slab, as a quantum harmonic oscillator. The prefactors haven't been checked against measurements, and an error of 0.1 eV in a barrier changes a rate 49-fold at 25 °C and 5.6-fold at 400 °C.", "hopping, in the easiest direction": {"prefactor": "1.7e12, 1.7e12, 1.7e12, 1.7e12 (from vibrations of 2.2, 2.6 and 6.2 THz at the site, and 3.3 and 6.3 THz across the saddle)", "note": "The barrier is under 3 kT from 25 °C in r²SCAN+rVV10, PBEsol and RPBE. The motion is then no longer by separate hops, and the rate is only a scale.", "r²SCAN+rVV10": "1.2e12, 1.3e12, 1.4e12, 1.4e12", "PBEsol": "8.7e11, 1.0e12, 1.2e12, 1.3e12", "RPBE": "1.3e12, 1.4e12, 1.4e12, 1.5e12", "fastest_over_slowest": "1.5, 1.4, 1.2, 1.2"}}, "routes_in_r²SCAN+rVV10": {"barrier for hopping, in the easiest direction": "Routes of this height span the whole plane. On the corrected potential one of them has 3 moves, of 1.2, 0.5 and 1.2 Å, and advances by (-1.3, -2.2) Å."}, "sites_and_saddles_in_r²SCAN+rVV10": {"lowest site": {"place": "an hcp hollow (above an atom of the second layer)", "nearest_neighbours_A": "2 Cu at 2.46, 1 Cu at 2.51", "height_over_the_clean_slab's_outermost_atom_A": 1.92, "most_displaced_atom_of_the_slab": "Cu, by 0.08 Å", "adatom's_Bader_charge_e": 0.97, "adatom's_Hirshfeld_moment_muB": 1.89, "cell's_moment_muB": 2.17, "change_in_the_work_function_eV": -1.21, "atoms_around_the_adatom_A": "Ti 0.00 0.00 0.00; Cu 1.30 0.66 -1.98; Cu -1.31 0.66 -1.97; Cu -0.01 -1.58 -1.94; Cu -0.01 2.78 -1.87; Cu 2.49 -1.54 -1.88; Cu -2.51 -1.54 -1.88; Cu -0.01 -0.10 -3.97"}, "saddle of the hop": {"energy_over_the_lowest_site_eV": 0.009, "place": "a bridge", "nearest_neighbours_A": "2 Cu at 2.42, 1 Cu at 2.81, 1 Cu at 2.83", "height_over_the_clean_slab's_outermost_atom_A": 1.92, "most_displaced_atom_of_the_slab": "Cu, by 0.12 Å", "adatom's_Bader_charge_e": 0.97, "adatom's_Hirshfeld_moment_muB": 1.9, "cell's_moment_muB": 2.19, "change_in_the_work_function_eV": -1.21, "adatom's_rough_share_of_the_motion_along_the_path": 0.97, "atoms_around_the_adatom_A": "Ti 0.00 0.00 0.00; Cu -0.68 1.15 -2.01; Cu 0.66 -1.17 -2.01; Cu 1.84 1.06 -1.84; Cu -1.86 -1.08 -1.85; Cu 0.62 3.26 -1.89; Cu 3.14 -1.10 -1.90; Cu -3.16 1.08 -1.89; Cu -0.64 -3.28 -1.89; Cu 0.62 0.36 -3.98"}}, "clean_surface": {"work_function_eV": {"r²SCAN+rVV10": 4.93, "PBEsol": 4.93, "RPBE": 4.6}, "top_layer's_d_band_centre_from_the_Fermi_level_eV": {"r²SCAN+rVV10": {"Cu": -2.63}}}, "free_atom": {"moment_muB": {"r²SCAN+rVV10": 4.0, "PBEsol": 4.0, "RPBE": 3.7}, "note": "Each is that method's lowest state, while the real atom has 2 unpaired electrons (by ASE's table)."}, "run_times": ["r²SCAN+rVV10 relaxation of a bulk metal in the DFT code (1 atoms): 8 s on 8 vCPUs (AMD EPYC).", "r²SCAN+rVV10 relaxation of a clean slab (64 atoms): 268 s on 16 vCPUs (AMD EPYC).", "search for sites and paths on the learned potential PET-MAD-S v1.6.0 (65 atoms): 237 s on 8 vCPUs (Intel Xeon).", "r²SCAN+rVV10 single points that steer the search in the DFT code, 3 runs (65 atoms): 101 to 363 s each on 16 vCPUs (AMD EPYC, Intel Xeon, Intel Xeon 6975P-C).", "search for sites and paths on the learned potential PET-OMat-S v1.0.0, corrected to the DFT points so far, 3 runs (65 atoms): 80 to 217 s each on 8 vCPUs (AMD EPYC, Intel Xeon).", "r²SCAN+rVV10 points that settle a minimum, and its search for lower states, in the DFT code, 2 runs (65 atoms): 315 to 560 s each on 16 vCPUs (Intel Xeon, Intel Xeon 6975P-C).", "r²SCAN+rVV10 points that settle a saddle, and its search for lower states, in the DFT code, 2 runs (65 atoms): 683 to 926 s each on 16 vCPUs (AMD EPYC, Intel Xeon).", "r²SCAN+rVV10 single point of a clean slab, with the search for lower states, in the DFT code (64 atoms): 239 s on 16 vCPUs (AMD EPYC).", "r²SCAN+rVV10 states of a free atom in the DFT code (1 atoms): 146 s on 8 vCPUs (AMD EPYC).", "r²SCAN+rVV10 single points for the adatom's vibrations in the DFT code, 2 runs (65 atoms): 1,055 to 2,005 s each on 16 vCPUs (Intel Xeon).", "PBEsol relaxation of a bulk metal in the DFT code (1 atoms): 7 s on 8 vCPUs (AMD EPYC).", "PBEsol relaxation of a clean slab, 2 runs (64 atoms): 11 to 136 s each on 16 vCPUs (AMD EPYC).", "PBEsol single point of a clean slab, with the search for lower states, in the DFT code (64 atoms): 141 s on 16 vCPUs (AMD EPYC).", "PBEsol states of a free atom in the DFT code (1 atoms): 24 s on 8 vCPUs (AMD EPYC).", "PBEsol points that settle a saddle, and its search for lower states, in the DFT code (65 atoms): 447 s on 16 vCPUs (AMD EPYC).", "PBEsol points that settle a minimum, and its search for lower states, in the DFT code, 2 runs (65 atoms): 333 to 945 s each on 16 vCPUs (AMD EPYC).", "RPBE relaxation of a bulk metal in the DFT code (1 atoms): 6 s on 8 vCPUs (AMD EPYC).", "RPBE relaxation of a clean slab, 2 runs (64 atoms): 14 to 157 s each on 16 vCPUs (AMD EPYC).", "RPBE single point of a clean slab, with the search for lower states, in the DFT code (64 atoms): 157 s on 16 vCPUs (AMD EPYC).", "RPBE states of a free atom in the DFT code (1 atoms): 65 s on 8 vCPUs (AMD EPYC).", "RPBE points that settle a saddle, and its search for lower states, in the DFT code (65 atoms): 1,002 s on 16 vCPUs (Intel Xeon).", "RPBE points that settle a minimum, and its search for lower states, in the DFT code, 2 runs (65 atoms): 394 to 581 s each on 16 vCPUs (Intel Xeon)."]}